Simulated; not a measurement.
{"formula": "Fe2CoCuN", "space_group": "P4/mmm", "property": "relaxed structure and formation energy", "method": {"name": "r²SCAN", "program": "dft", "known_error": "On magnetic metals in our tests, it missed measured formation enthalpies by 0.08 eV per atom and volumes by 2% on average. Its competing phases and elements may have used any of our builds. Put on one zero, their energies agreed within 0.13 meV per atom in nine of ten, but about one magnetic run in fifty ended in another state."}, "notes": ["A learned potential took the relaxation's first steps, and DFT finished it. No distortion of lower symmetry was looked for, except any that an order of spins or orbitals brings, so the crystal may be unstable against one.", "The hull is built from a list of measured and predicted phases of these elements, in the same method. Most of those were relaxed by a learned potential and then loosely by DFT, which in a few left the potential's cell as it was.", "In our tests the cohesive energies of 22 transition metals missed by 0.4 eV per atom on average, and a compound carries its elements' errors in proportion.", "The states at the Fermi level are averaged over about 0.1 eV.", "Our list of phases has no other structure of this formula, so none was compared.", "r²SCAN can give a metal moments that are too large, or that the real one lacks, and can choose the wrong order."], "values": {"formation_energy_eV_per_atom": 0.011, "energy_above_hull_meV_per_atom": 158, "cohesive_energy_eV_per_atom": 4.54, "band_gap_eV": 0.0, "states_at_fermi_level_per_eV_per_atom": 0.79, "unenhanced_sommerfeld_coefficient_mJ_per_K2_per_mol_of_atoms": 1.85, "density_g_per_cm3": 7.7, "volume_Å3_per_atom": 10.71, "magnetic_order": "ferromagnetic", "kind_of_order_is_decided_in_this_method": true, "net_moment_μB_per_formula_unit": 6.98, "dimensions_of_bonding": 3, "is_polar": false, "nearest_neighbours_Å": {"Co–N": 1.88, "Fe–N": 1.89, "Fe–Cu": 2.66}, "neighbours": {"Fe": "2 N at 1.89 Å (180° apart), 4 Co at 2.66 Å, 4 Cu at 2.66 Å and 4 Fe at 2.67 Å", "Co": "2 N at 1.88 Å (180° apart), 8 Fe at 2.66 Å and 4 Cu at 2.67 Å", "Cu": "8 Fe at 2.66 Å and 4 Co at 2.67 Å [cuboctahedron]", "N": "2 Co at 1.88 Å and 4 Fe at 1.89 Å [NCo₂Fe₄ octahedron]"}, "shortest_distances_of_other_pairs_Å": {"Co–Co": 3.75, "Cu–Cu": 3.75}, "lowest_mixture_of_other_formulas": [{"formula": "FeCo", "space_group": "Pm-3m", "share_of_atoms": 0.4, "formation_energy_eV_per_atom": -0.219, "structure_is_from": "the Materials Project"}, {"formula": "FeN", "space_group": "F-43m", "share_of_atoms": 0.4, "formation_energy_eV_per_atom": -0.15, "structure_is_from": "the Materials Project"}, {"formula": "Cu", "share_of_atoms": 0.2}], "energy_above_that_mixture_meV_per_atom": 158}, "structure": {"cell": {"a": 3.778, "c": 3.751}, "sites": [["Fe", "2e", 0, 0.5, 0.5], ["Co", "1a", 0, 0, 0], ["Cu", "1c", 0.5, 0.5, 0], ["N", "1b", 0, 0, 0.5]], "relaxed_in": "r²SCAN", "before_relaxation": {"source": "a calculated one from the Alexandria database", "space_group": "P4/mmm", "cell": {"a": 3.778, "c": 3.735}, "sites": [["Fe", "2e", 0, 0.5, 0.5], ["Co", "1a", 0, 0, 0], ["Cu", "1c", 0.5, 0.5, 0], ["N", "1b", 0, 0, 0.5]]}}, "notes_on_the_results": {"notes": ["The formation energy is relative to ferromagnetic bcc Fe, ferromagnetic fcc Co (lower in r²SCAN than its usual form), fcc Cu and N₂ molecules."]}, "run_times": {"relaxation_and_ground_state": ["The learned potential PET-OMat, first guess at the structure, which DFT may not use (5 atoms): 8 s on 4 vCPUs (Intel Xeon).", "r²SCAN single point, 14 runs: from 5 s (5 atoms, 180 k-points, spin-polarised) to 54 s (10 atoms, 432 k-points, spin-polarised, light settings) on 4 vCPUs (AMD EPYC), summing to 4.5 min.", "r²SCAN single point, 2 runs (spin-polarised, light settings): 12 s (10 atoms, 432 k-points) and 21 s (20 atoms, 256 k-points) on 16 vCPUs (AMD EPYC).", "r²SCAN relaxation (5 atoms, 686 k-points, spin-polarised, 8 steps): 93 s on 4 vCPUs (AMD EPYC).", "r²SCAN relaxation, 5 runs (spin-polarised): from 15 s (5 atoms, 1,600 k-points, 5 steps) to 1.9 min (20 atoms, 196 k-points, 10 steps) on 16 vCPUs, summing to 3.4 min.", "r²SCAN single point with band energies (5 atoms, 1,600 k-points, bands at 354 k-points, spin-polarised): 9 s on 16 vCPUs (AMD EPYC).", "Together these used 91 vCPU-minutes."]}}